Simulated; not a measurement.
{"formula": "FeCo2Pt", "space_group": "I-4m2", "property": "orbital make-up of the electronic states", "method": {"name": "r²SCAN, with Löwdin's projections of the states", "program": "our DFT code", "known_error": "In our tests on 61 crystals, our DFT code and VASP agreed within 0.05 eV on a centre and 1 point on a share nine times in ten, but another choice of orbitals often changes a share by 10 to 60% of itself, and typically moves a centre by 0.1 eV, or by 0.3 for an early metal's d and 0.7 for a metal's p."}, "notes": ["Our DFT code projects the states on free atoms' orbitals, made orthogonal by Löwdin's method, and our own script averages over energy, so counts and shares are approximate.", "A shell's centre is the mean energy of the middle 80% of its filled states, over all its element's atoms, and its marks are the means around their 10% and 90% points. Its count includes its share of the bonds, so a formally empty shell has one too.", "Energies are from the Fermi level, and states are counted down to −12 eV. A shell may have gaps between its marks, so its centre is a mean and needn't be a level. Weight in a distant band can pull a mark far out, and the centre too.", "Densities of states are of both spins, and are converged to about 5%, except beside narrow peaks and in dips. Those at the Fermi level are averaged over about 0.1 eV, so beside a steep edge they take in its tail.", "The rest of the states lies in shells that aren't named, such as most elements' outer s, or in no orbital, as between the atoms. Most metals' empty p shells aren't projected on, so their neighbours' counts and shares take in part of that weight.", "These states are calculated without spin–orbit coupling, which would split Pt 5d.", "The remaining notes are on the crystal's structure and ground state.", "r²SCAN puts the magnetic metals Cr, Fe and Co too low in energy beside many of their compounds, so one that has been made can seem unstable, most of all where that element is among its competing phases.", "r²SCAN can give a metal moments that are too large, or that the real one lacks, and can choose the wrong order."], "values": {"filled_shells": {"Fe 3d": {"electrons_per_atom": 6.6, "centre_eV": -3.16, "lower_mark_eV": -5.5, "upper_mark_eV": -0.9}, "Co 3d": {"electrons_per_atom": 7.7, "centre_eV": -2.6, "lower_mark_eV": -5.0, "upper_mark_eV": -0.7}, "Pt 5d": {"electrons_per_atom": 9.1, "centre_eV": -4.04, "lower_mark_eV": -5.9, "upper_mark_eV": -1.3}}, "states_at_the_fermi_level_per_eV_per_atom": 0.7, "mean_states_per_eV_per_atom_in_ranges_from_the_fermi_level": {"−1.5 to 0 eV": 1.17, "−0.3 to 0 eV": 0.75, "0 to 0.3 eV": 0.72, "0 to 1.5 eV": 0.81}, "shares_at_the_fermi_level_percent": {"Co 3d": 61, "Fe 3d": 14, "Pt 5d": 10, "the rest": 15}, "states_at_the_fermi_level_per_eV_per_atom_of_its_element": {"Fe 3d": 0.4, "Co 3d": 0.86, "Pt 5d": 0.27}}, "structure": {"cell": {"a": 3.68, "c": 7.323}, "sites": [["Fe", "2a", 0, 0, 0], ["Co", "2b", 0, 0, 0.5], ["Co", "2c", 0, 0.5, 0.25], ["Pt", "2d", 0, 0.5, 0.75]], "relaxed_in": "r²SCAN", "starting_structure": "a calculated one from the Alexandria database"}, "ground_state": {"method": "r²SCAN", "program": "our DFT code", "energy_above_hull_meV_per_atom": 71, "magnetic_order": "ferromagnetic"}, "notes_on_the_results": {"notes": ["Within 1.5 eV of the Fermi level the density of states, per eV and atom and averaged over about 0.1 eV, is highest (1.90) at −1.40 eV. It stays above half of that from −2.43 to −0.73 eV, which reaches beyond those 1.5 eV. Within 1.5 eV of the Fermi level it is lowest (0.52) at +0.60 eV."]}, "run_times": {"this_property": ["Our DFT code, r²SCAN single point with density of states (4 atoms, 11×11×11 k-mesh, 20×20×20 k-mesh for the density of states, spin-polarised): 35 s on 16 vCPUs (AMD EPYC)."]}}